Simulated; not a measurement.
{"guest": "Sc", "face": "W(100)", "about": "Sc in place of W, from the face inwards. That bears on whether it gathers at the face of a growing film of W, or is buried in it.", "method": "Plane-wave PAW DFT in VASP 6.6.1, with its usual datasets at 450 eV. rev-vdW-DF2 made the structures, from the proposals of the learned potential PET-MAD. RPBE, BEEF-vdW and r²SCAN+rVV10 are single points on those, with all lengths scaled to each one's own lattice. The face is an ideal one, in a small cell with no other defect, and energies are electronic unless they say otherwise. The slab is W56, 9.4 Å thick with its lowest 16 atoms held, in a cell of 0.81 nm² by 23 Å. Its k-mesh is 3×3 for structures and 4×4 shifted for energies, which are extrapolated from a Gaussian smearing of 0.2 eV, and have a dipole correction. The slab's runs have no spin, and each state was tested for a magnet from one start in rev-vdW-DF2. Against rev-vdW-DF2's, lengths are +0.8% in RPBE, +0.5% in BEEF-vdW, -0.1% in r²SCAN+rVV10. The guest is counted from solid Sc, and the atom that it replaces from solid W.", "search": "One W atom was replaced in each of 4 of its planes. At each site, PET-MAD relaxed 32 starts up to 1.5 Å off the site, and DFT the lowest one or two that stayed within 2.4 Å of it and left the other atoms on theirs. Any structure in which whole planes of the film had slid was set aside, even if lower, since these values are for the unfaulted film. The guest may be lower between the atoms, on top of the face, or where a neighbour has filled the site, none of which is sought here, and nor is any barrier.", "known_errors": ["Our check against measurements, mostly quoted ones, had only lone atoms in pure metals, with no halogen and only two on a lattice site. It added the interstitials' zero-point energies. For the deepest H's energy against the enthalpy of solution in the bulk, in 14 cases (H), rev-vdW-DF2 was off by a mean 0.11 eV (24% of their mean size), and by 21% in the changes between them, which met our mark. The first figure is 42% in RPBE, 52% in BEEF-vdW and 23% in r²SCAN+rVV10. For the face's state against the deepest, beside the enthalpy of segregation, in 15 cases (C, S, Si and H), rev-vdW-DF2 was off by a mean 0.29 eV (23% of their mean size), and by 56% in the changes between them, which missed our mark. The first figure is 25% in RPBE, 25% in BEEF-vdW and 30% in r²SCAN+rVV10. Those on a lattice site were off by 0.70 eV (50%) and 0.75 eV (79%), against measurements that we had marked beforehand as weak.", "In random samples, the differences between a case's states and tops moved by a mean 0.01 eV (1% of their mean size) and at most 0.10 eV, in 174 cases, with two more k-points each way in rev-vdW-DF2. Lone atoms' formation energies then moved by a mean 0.01 eV (1% of their mean size) and at most 0.14 eV, in 171 cases. The Bader charges' grid wasn't tested.", "Our DFT code, a second code with its own datasets, differed on the energies between states and tops by a mean 0.02 eV (1% of their mean size) and at most 0.14 eV, in 122 cases, and in r²SCAN+rVV10 by a mean 0.02 eV (1% of their mean size) and at most 0.15 eV, in 122 cases. It didn't repeat the formation energies.", "On lattice sites, a larger slab moved those differences in rev-vdW-DF2 by a mean 0.11 eV (13% of their mean size) and at most 0.53 eV, in 18 cases, and the formation energies by a mean 0.09 eV (5% of their mean size) and at most 0.59 eV, in 20 cases.", "Between the atoms, a larger slab moved those differences in rev-vdW-DF2 by a mean 0.08 eV (4% of their mean size) and at most 0.37 eV, in 9 cases, and the formation energies by a mean 0.05 eV (4% of their mean size) and at most 0.20 eV, in 9 cases.", "With three times the starts, on the same potential, 1 of 119 states and 1 of 15 tops were new or over 0.05 eV lower."], "sites": [{"site_under_the_outermost_atoms_Å": 0.0, "the_guest_lies": "in the site", "formation_energy_eV": {"rev-vdW-DF2": -2.1, "RPBE": -1.92, "BEEF-vdW": -2.02, "r²SCAN+rVV10": -2.18, "range": "0.26 eV, 13% of their mean size", "signs": "agree"}, "energy_over_that_at_4.6_Å_eV": {"rev-vdW-DF2": -2.71, "RPBE": -2.7, "BEEF-vdW": -2.69, "r²SCAN+rVV10": -2.99, "range": "0.30 eV, 11% of their mean size", "signs": "agree"}, "in_rev-vdW-DF2": {"move_off_the_site_Å": 0.52, "height_over_the_clean_face's_outermost_atoms_Å": 0.42, "nearest_neighbours_Å": {"W": [2.9, 2.93, 2.93, 2.95, 3.18, 3.18, 3.32, 3.32, 3.46]}, "bader_charge_e": 1.27, "largest_move_of_a_film_atom_Å": 0.18, "it_and_its_neighbours_Å": "Sc 0.00 0.00 0.42; W 2.16 0.00 -1.51; W -0.05 2.26 -1.46; W -0.05 -2.26 -1.46; W -2.30 0.00 -1.44; W -2.21 -2.23 -0.07; W -2.21 2.23 -0.07; W 2.44 -2.21 -0.01; W 2.44 2.21 -0.01; W -0.06 0.00 -3.04"}}, {"site_under_the_outermost_atoms_Å": 1.5, "the_guest_lies": "in the site", "formation_energy_eV": {"rev-vdW-DF2": 0.48, "RPBE": 0.64, "BEEF-vdW": 0.54, "r²SCAN+rVV10": 0.65, "range": "0.17 eV, 29% of their mean size", "signs": "agree"}, "energy_over_that_at_4.6_Å_eV": {"rev-vdW-DF2": -0.13, "RPBE": -0.13, "BEEF-vdW": -0.13, "r²SCAN+rVV10": -0.16, "range": "0.03 eV, 22% of their mean size", "signs": "agree"}, "in_rev-vdW-DF2": {"move_off_the_site_Å": 0.18, "height_over_the_clean_face's_outermost_atoms_Å": -1.3, "nearest_neighbours_Å": {"W": [2.77, 2.77, 2.87, 2.87, 2.88, 2.88, 2.92, 2.92, 3.13, 3.13, 3.15, 3.23, 3.32]}, "bader_charge_e": 1.24, "largest_move_of_a_film_atom_Å": 0.52, "it_and_its_neighbours_Å": "Sc 0.00 0.00 -1.30; W 2.39 0.34 0.06; W 0.34 2.39 0.06; W 0.01 -2.26 -3.07; W -2.26 0.01 -3.07; W 2.25 0.01 -3.10; W 0.01 2.25 -3.10; W 0.01 -2.59 0.06; W -2.59 0.01 0.06; W -2.19 2.23 -1.43; W 2.23 -2.19 -1.43; W -2.23 -2.23 -1.48; W 2.27 2.28 -1.53; W 0.00 0.00 -4.62"}}, {"site_under_the_outermost_atoms_Å": 3.1, "the_guest_lies": "in the site", "formation_energy_eV": {"rev-vdW-DF2": 0.1, "RPBE": 0.28, "BEEF-vdW": 0.18, "r²SCAN+rVV10": 0.27, "range": "0.18 eV, 87% of their mean size", "signs": "agree"}, "energy_over_that_at_4.6_Å_eV": {"rev-vdW-DF2": -0.51, "RPBE": -0.5, "BEEF-vdW": -0.5, "r²SCAN+rVV10": -0.54, "range": "0.04 eV, 8% of their mean size", "signs": "agree"}, "in_rev-vdW-DF2": {"move_off_the_site_Å": 0.03, "height_over_the_clean_face's_outermost_atoms_Å": -3.04, "nearest_neighbours_Å": {"W": [2.76, 2.78, 2.79, 2.79, 2.79, 2.79, 2.8, 2.81, 3.06, 3.14, 3.14, 3.17, 3.19, 3.19]}, "bader_charge_e": 1.24, "largest_move_of_a_film_atom_Å": 0.05, "it_and_its_neighbours_Å": "Sc 0.00 0.00 -3.04; W -2.24 0.00 -1.44; W 2.26 0.00 -4.66; W -0.05 2.27 -1.43; W -0.05 -2.27 -1.43; W -0.02 -2.27 -4.66; W -0.02 2.27 -4.66; W -2.29 0.00 -4.66; W 2.30 0.00 -1.43; W 0.23 0.00 0.01; W 2.21 -2.24 -3.07; W 2.21 2.24 -3.07; W -0.01 0.00 -6.21; W -2.27 -2.24 -3.07; W -2.27 2.24 -3.07"}}, {"site_under_the_outermost_atoms_Å": 4.6, "the_guest_lies": "in the site", "formation_energy_eV": {"rev-vdW-DF2": 0.61, "RPBE": 0.78, "BEEF-vdW": 0.68, "r²SCAN+rVV10": 0.82, "range": "0.21 eV, 29% of their mean size", "signs": "agree"}, "in_rev-vdW-DF2": {"move_off_the_site_Å": 0.01, "height_over_the_clean_face's_outermost_atoms_Å": -4.63, "nearest_neighbours_Å": {"W": [2.76, 2.78, 2.78, 2.78, 2.79, 2.79, 2.79, 2.79, 3.16, 3.17, 3.17, 3.17, 3.17, 3.18]}, "bader_charge_e": 1.22, "largest_move_of_a_film_atom_Å": 0.05, "it_and_its_neighbours_Å": "Sc 0.00 0.00 -4.63; W 2.26 0.00 -3.04; W 0.02 -2.28 -3.05; W 0.02 2.28 -3.05; W -2.27 0.00 -6.24; W 2.27 0.00 -6.24; W 0.00 2.27 -6.25; W 0.00 -2.27 -6.25; W -2.29 0.00 -3.05; W -0.04 0.00 -1.47; W -2.24 2.24 -4.64; W -2.24 -2.24 -4.64; W 2.25 2.24 -4.64; W 2.25 -2.24 -4.64; W 0.00 0.00 -7.81"}}], "run_times": ["rev-vdW-DF2 single points on a crystal at several volumes in VASP, 2 runs (1 to 2 atoms): 403 to 442 s each on 16 vCPUs (AMD EPYC).", "RPBE single points on a crystal at several volumes in VASP, 2 runs (1 to 2 atoms): 21 to 56 s each on 16 vCPUs (AMD EPYC).", "BEEF-vdW single points on a crystal at several volumes in VASP, 2 runs (1 to 2 atoms): 228 to 589 s each on 16 vCPUs (AMD EPYC, Intel Xeon).", "r²SCAN+rVV10 single points on a crystal at several volumes in VASP, 2 runs (1 to 2 atoms): 94 to 231 s each on 16 vCPUs (AMD EPYC).", "a search with the learned potential PET-MAD, 5 runs (56 atoms): 32 to 100 s each on 16 vCPUs (AMD EPYC, Intel Xeon).", "rev-vdW-DF2 relaxation of a slab in VASP, with the learned potential PET-MAD choosing the steps, 7 runs (56 atoms): 1,185 to 2,586 s each on 16 vCPUs (AMD EPYC).", "rev-vdW-DF2 single point on a slab in VASP, with Bader's charges by critic2, 5 runs (56 atoms): 632 to 1,141 s each on 16 vCPUs (AMD EPYC, Intel Xeon).", "RPBE, BEEF-vdW and r²SCAN+rVV10 single points on a slab in VASP, 5 runs (56 atoms): 3,828 to 5,979 s each on 16 vCPUs (AMD EPYC).", "rev-vdW-DF2 test for spin in VASP, 5 runs (56 atoms): 2,359 to 20,086 s each on 16 vCPUs (AMD EPYC)."]}